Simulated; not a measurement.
{"material": "Im-3m Nb(100) on P4₁32 Nb₃Al₂C(100)", "family": "joints between two conductors", "design": {"substrate": "Nb3Al2C", "film": "Nb", "fit": 1}, "method": "One abrupt interface between two stoichiometric slabs in vacuum, at 0 K, with the film strained to the substrate. Indices are on the axes of each space group's standard setting. Each crystal was relaxed beforehand in r²SCAN+rVV10 in VASP. The learned potential PET-MAD ranked its faces and endings, and with D3 chose the arrangement, and but for magnetic metals and some other magnets set the film's thinning and inner displacements and each slab's far face, which DFT holds as they are. r²SCAN+rVV10 in our DFT code (PAW, 480 eV, dipole correction) relaxed up to 6 Å on each side of the interface, and the same atoms of each slab alone, for up to three pairs of endings. The values are those of the pair with the highest work of separation less the cost of its two cuts, which is the potential's less what the bare slabs gain in DFT.", "check_against_measurements": {"summary": "The works were compared with published values for 30 pairs. The 6 pairs of solid elements, whose values rest on estimated surface energies, were 0.27 J/m² off (root mean square), but the 24 of a metal on a carbide, nitride or boride, mostly measured as liquid drops and then raised by 28% (the median by which the solid metals' calculated surface energies exceed their liquids' measured surface tensions), were 1.3 J/m² too high on average, and their differences hardly beat predicting none (1.15 against 1.26 J/m²). The work functions of 41 faces, nearly all of elements, were 0.31 eV off, and 0.11 eV too low on average. Works between other compounds, and the distance, are unchecked. About a fifth of the library was added after this comparison: most of its magnets, ordered alloys and semimetals, every crystal of over 24 atoms, and those with Pr, Nd or a noble gas.", "properties": {"work of separation": {"bar": "missed, with an error in a change of 1.18 J/m², against a bar of 0.45 and 1.44 for predicting no change", "least_change_taken_as_resolved": "1.45 J/m²"}, "contact potential": {"bar": "missed, with an error in a change of 0.41 eV, against a bar of 0.30 and 0.82 for predicting no change", "least_change_taken_as_resolved": "0.45 eV"}}}, "warnings": ["Nothing tests how far the two crystals would react in time, or whether this interface could be grown. Other faces, endings or oxygen contents can give very different values."], "caution": "Some of these results are doubtful; see the notes after them.", "substrate": {"formula": "Nb3Al2C", "space_group": "P4_132", "lattice_lengths_A": [7.081, 7.081, 7.081], "face": "(100)", "cells_in_the_ending": 1, "outer_planes_before_relaxing": "NbC, NbAl at 0.5 Å, NbAl at 1.3 Å, NbC at 1.8 Å", "on_the_relaxed_bare_face": "each element's outermost atom lies at a depth of 0.0 Å for C, 0.1 Å for Nb and 0.2 Å for Al", "bare_work_function_eV": 4.01}, "film": {"formula": "Nb", "space_group": "Im-3m", "lattice_lengths_A": [3.294, 3.294, 3.294], "face": "(100)", "cells_in_the_ending": 1, "outer_planes_before_relaxing": "Nb, Nb at 1.6 Å", "note": "The lattice lengths are the unstrained crystal's, and the bare levels the strained film's.", "bare_work_function_eV": 3.59}, "fit": "9 cells of Nb(100) on 2 of Nb₃Al₂C(100), with [010] along [011], in 100.3 Å² and 147 atoms; the film is strained by +1.3% and +1.3% in the plane and −1.4% along its normal", "values": {"work_of_separation_J_per_m2": 4.58, "shortest_distance_across_A": 2.08, "contact_potential_eV": -0.41}, "standard_errors": {}, "definitions": {"work_of_separation_J_per_m2": "The energy to part the interface into two relaxed slabs, with the film still strained.", "shortest_distance_across_A": "The shortest distance between an atom of the substrate and one of the film.", "contact_potential_eV": "The film's work function less the substrate's, on the bare faces that join."}, "search": ["the learned potential PET-MAD, with D3's dispersion, relaxed 30 placings of 3 pairs of endings, and has a work of separation of 4.99 J/m² for this one", "Nb₃Al₂C ends, before relaxing and in one cell of its face, in NbC, NbAl at 0.5 Å, NbAl at 1.3 Å, NbC at 1.8 Å"], "other_endings": ["in the same DFT with Nb₃Al₂C ending in NbAl, NbC at 0.6 Å, NbAl at 1.0 Å, NbAl at 1.9 Å, which ranks 0.28 J/m² behind: contact potential −0.38 eV and work of separation 4.29 J/m², with a bare work function of 3.98 eV for Nb₃Al₂C and Nb–C nearest across (its joined cell's furthest atom, of Nb, moved 1.77 Å; less sure, for a rearranged joined cell)", "in the same DFT with Nb₃Al₂C ending in NbAl, NbAl at 0.9 Å, NbC at 1.4 Å, NbAl at 1.9 Å, which ranks 0.56 J/m² behind: contact potential −0.57 eV and work of separation 4.02 J/m², with a bare work function of 4.16 eV for Nb₃Al₂C and Nb–C nearest across (its joined cell's furthest atom, of Nb, moved 2.07 Å; less sure, for a rearranged joined cell)"], "bonding": "shortest distance across 2.08 Å (Nb–C, the film's atom first); contacts within 1.17 times their covalent radii and 0.7 Å of both atoms' shortest: Nb–C 9.0 per nm² at 2.08–2.64 Å, Nb–Al 11.0 per nm² at 2.65–3.29 Å, Nb–Nb 20.9 per nm² at 2.67–3.36 Å", "structure": {"cell_A": [[7.081, 7.081, 0.0], [-7.081, 7.081, 0.0], [0.0, 0.0, 35.84]], "symbols": "Al Nb Nb Al Nb C Al Nb Nb Al Nb C Al Nb Nb Al Nb C Al Nb Nb Al Nb C Al Nb Nb Al Nb C Al Nb Nb Al Nb C Al Nb Nb Al Nb C Al Nb Nb Al Nb C Al Nb Nb Al Nb C Al Nb Nb Al Nb C Al Nb Nb Al Nb C Al Nb Nb Al Nb C Al Nb Nb Al Nb C Al Nb Nb Al Nb C Nb Nb Nb Nb Nb Nb Nb Nb Nb Nb Nb Nb Nb Nb Nb Nb Nb Nb Nb Nb Nb Nb Nb Nb Nb Nb Nb Nb Nb Nb Nb Nb Nb Nb Nb Nb Nb Nb Nb Nb Nb Nb Nb Nb Nb Nb Nb Nb Nb Nb Nb Nb Nb Nb Nb Nb Nb Nb Nb Nb Nb Nb Nb", "substrate_atoms": 84, "positions_from_the_learned_potential_A": [[-4.86, 9.17, 6.61], [-0.24, 8.0, 6.84], [0.28, 4.33, 7.36], [4.85, 5.97, 7.42], [2.06, 6.74, 8.05], [-0.9, 9.75, 7.8], [3.04, 4.05, 8.19], [-2.64, 8.6, 8.45], [0.87, 2.1, 9.14], [-0.48, 13.65, 9.24], [-1.44, 10.94, 9.63], [-4.42, 7.98, 9.66], [1.28, 4.8, 10.03], [3.86, 6.19, 10.21], [-3.84, 9.73, 10.86], [-1.27, 8.35, 11.03], [-5.62, 7.38, 11.43], [-2.65, 11.51, 11.41], [0.5, 3.05, 11.82], [-0.89, 12.71, 11.99], [2.66, 4.99, 12.62], [-3.04, 7.58, 12.8], [-2.08, 10.31, 13.18], [0.88, 6.18, 13.19], [-4.8, 9.35, 13.58], [-0.31, 7.97, 13.75], [0.33, 4.41, 14.39], [4.8, 5.82, 14.56], [2.09, 6.76, 14.95], [-0.89, 9.72, 14.94], [3.06, 4.03, 15.36], [-2.67, 8.52, 15.49], [0.92, 2.08, 16.16], [6.53, 6.61, 16.34], [-1.49, 10.96, 16.62], [-4.39, 7.91, 16.75], [1.33, 4.82, 17.13], [3.84, 6.2, 17.27], [-3.69, 9.65, 17.97], [-1.17, 8.3, 17.94], [-5.77, 7.45, 18.4], [-2.36, 11.25, 18.7], [2.22, 9.17, 6.61], [-0.24, 0.92, 6.84], [0.28, 11.41, 7.36], [-2.23, 5.97, 7.42], [-5.03, 6.74, 8.05], [-0.9, 2.67, 7.8], [-4.04, 4.05, 8.19], [4.44, 8.6, 8.45], [0.87, 9.18, 9.14], [-0.48, 6.57, 9.24], [-1.44, 3.86, 9.63], [2.66, 7.98, 9.66], [1.28, 11.88, 10.03], [-3.22, 6.19, 10.21], [3.24, 9.73, 10.86], [5.81, 8.35, 11.03], [1.46, 7.38, 11.43], [-2.65, 4.43, 11.41], [0.5, 10.13, 11.82], [-0.89, 5.63, 11.99], [-4.43, 4.99, 12.62], [4.04, 7.58, 12.8], [-2.08, 3.23, 13.19], [0.88, 13.28, 13.19], [2.27, 9.36, 13.58], [-0.32, 0.9, 13.76], [0.31, 11.52, 14.38], [-2.28, 5.81, 14.57], [-5.0, 6.76, 14.96], [-0.89, 2.63, 14.98], [-4.05, 4.07, 15.41], [4.35, 8.54, 15.49], [0.87, 9.19, 16.16], [-0.48, 6.52, 16.31], [-1.44, 3.86, 16.66], [2.62, 7.95, 16.73], [1.19, 11.89, 17.2], [-3.17, 6.17, 17.38], [3.03, 9.81, 17.9], [5.6, 8.45, 18.03], [1.5, 7.55, 18.57], [-2.64, 5.71, 19.45], [-2.37, 3.5, 29.23], [-2.37, 5.86, 27.8], [-4.72, 5.87, 26.15], [-2.37, 5.87, 24.51], [-4.78, 5.81, 22.94], [-2.44, 5.68, 21.6], [-4.76, 5.33, 19.72], [-0.01, 5.86, 29.23], [-0.01, 8.23, 27.8], [-2.36, 8.23, 26.15], [-0.01, 8.23, 24.51], [-2.42, 8.26, 22.91], [-0.18, 8.18, 21.06], [-2.76, 7.81, 19.97], [2.35, 8.22, 29.23], [2.35, 10.59, 27.8], [-0.0, 10.59, 26.15], [2.36, 10.59, 24.51], [-0.05, 10.47, 22.84], [2.28, 10.24, 21.13], [-0.0, 10.33, 19.23], [-0.01, 1.14, 29.23], [-0.01, 3.5, 27.8], [-2.36, 3.51, 26.15], [-0.01, 3.51, 24.51], [-2.37, 3.23, 22.79], [0.17, 3.77, 21.4], [-2.22, 3.55, 19.66], [2.35, 3.5, 29.23], [2.35, 5.86, 27.8], [-0.0, 5.87, 26.15], [2.36, 5.87, 24.51], [-0.08, 5.94, 23.02], [1.97, 6.22, 21.41], [-0.47, 5.73, 19.19], [4.71, 5.86, 29.23], [4.71, 8.23, 27.8], [2.36, 8.23, 26.15], [4.72, 8.23, 24.51], [2.3, 8.28, 22.97], [-0.85, 1.19, 20.71], [3.77, 7.82, 20.17], [-4.73, 5.86, 29.23], [-4.73, 8.23, 27.8], [-0.0, 1.15, 26.15], [-4.73, 8.23, 24.51], [0.13, 1.18, 23.09], [-4.97, 8.39, 21.16], [0.53, 2.98, 18.89], [-2.37, 8.22, 29.23], [-2.37, 10.59, 27.8], [2.36, 3.51, 26.15], [-2.37, 10.59, 24.51], [2.48, 3.61, 22.88], [-2.29, 10.61, 21.03], [2.7, 4.77, 19.58], [-0.01, 10.58, 29.23], [-0.01, 12.95, 27.8], [4.72, 5.87, 26.15], [-0.01, 12.95, 24.51], [4.75, 5.99, 22.59], [0.13, 12.77, 21.37], [-1.19, 12.94, 19.12]], "relaxed_positions_A": [[-4.86, 9.17, 6.61], [-0.24, 8.0, 6.84], [0.28, 4.33, 7.36], [4.85, 5.97, 7.42], [2.06, 6.74, 8.05], [-0.9, 9.75, 7.8], [3.04, 4.05, 8.19], [-2.64, 8.6, 8.45], [0.87, 2.1, 9.14], [-0.48, 13.65, 9.24], [-1.44, 10.94, 9.63], [-4.42, 7.98, 9.66], [1.28, 4.8, 10.03], [3.86, 6.19, 10.21], [-3.84, 9.73, 10.86], [-1.27, 8.35, 11.03], [-5.62, 7.38, 11.43], [-2.65, 11.51, 11.41], [0.5, 3.05, 11.82], [-0.89, 12.71, 11.99], [2.66, 4.99, 12.62], [-3.04, 7.58, 12.8], [-2.09, 10.31, 13.19], [0.89, 6.18, 13.21], [-4.81, 9.35, 13.58], [-0.31, 7.94, 13.75], [0.32, 4.42, 14.4], [4.8, 5.8, 14.56], [2.08, 6.74, 15.0], [-0.89, 9.7, 14.94], [3.05, 4.01, 15.37], [-2.67, 8.51, 15.52], [0.92, 2.06, 16.18], [6.54, 6.6, 16.35], [-1.49, 10.93, 16.65], [-4.39, 7.91, 16.78], [1.33, 4.81, 17.16], [3.85, 6.14, 17.3], [-3.7, 9.63, 18.04], [-1.16, 8.31, 17.99], [-5.74, 7.45, 18.46], [-2.35, 11.24, 18.72], [2.22, 9.17, 6.61], [-0.24, 0.92, 6.84], [0.28, 11.41, 7.36], [-2.23, 5.97, 7.42], [-5.03, 6.74, 8.05], [-0.9, 2.67, 7.8], [-4.04, 4.05, 8.19], [4.44, 8.6, 8.45], [0.87, 9.18, 9.14], [-0.48, 6.57, 9.24], [-1.44, 3.86, 9.63], [2.66, 7.98, 9.66], [1.28, 11.88, 10.03], [-3.22, 6.19, 10.21], [3.24, 9.73, 10.86], [5.81, 8.35, 11.03], [1.46, 7.38, 11.43], [-2.65, 4.43, 11.41], [0.5, 10.13, 11.82], [-0.89, 5.63, 11.99], [-4.43, 4.99, 12.62], [4.04, 7.58, 12.8], [-2.09, 3.23, 13.2], [0.88, 13.27, 13.21], [2.27, 9.36, 13.59], [-0.32, 0.89, 13.78], [0.31, 11.5, 14.39], [-2.27, 5.8, 14.57], [-5.0, 6.74, 14.99], [-0.89, 2.63, 14.99], [-4.05, 4.06, 15.42], [4.37, 8.53, 15.52], [0.86, 9.17, 16.18], [-0.49, 6.52, 16.33], [-1.44, 3.84, 16.69], [2.67, 7.96, 16.77], [1.19, 11.89, 17.21], [-3.18, 6.15, 17.41], [3.02, 9.81, 17.93], [5.6, 8.42, 18.05], [1.52, 7.53, 18.59], [-2.63, 5.64, 19.46], [-2.36, 3.49, 29.27], [-2.36, 5.85, 27.84], [-4.71, 5.86, 26.19], [-2.36, 5.86, 24.55], [-4.75, 5.8, 23.0], [-2.43, 5.6, 21.62], [-4.77, 5.31, 19.75], [0.0, 5.85, 29.27], [0.0, 8.21, 27.84], [-2.35, 8.22, 26.19], [0.01, 8.22, 24.55], [-2.41, 8.24, 22.98], [-0.15, 8.18, 21.12], [-2.74, 7.74, 20.03], [2.36, 8.21, 29.27], [2.36, 10.57, 27.84], [0.01, 10.58, 26.19], [2.37, 10.58, 24.55], [-0.03, 10.47, 22.91], [2.3, 10.19, 21.19], [0.06, 10.32, 19.28], [0.0, 1.13, 29.27], [0.0, 3.49, 27.84], [-2.35, 3.5, 26.19], [0.01, 3.5, 24.55], [-2.34, 3.23, 22.85], [0.2, 3.69, 21.44], [-2.21, 3.51, 19.68], [2.36, 3.49, 29.27], [2.36, 5.85, 27.84], [0.01, 5.86, 26.19], [2.37, 5.86, 24.55], [-0.08, 5.91, 23.05], [1.91, 6.23, 21.42], [-0.46, 5.72, 19.25], [4.72, 5.85, 29.27], [4.72, 8.21, 27.84], [2.37, 8.22, 26.19], [4.73, 8.22, 24.55], [2.34, 8.23, 23.03], [-0.9, 1.14, 20.77], [3.77, 7.78, 20.22], [-4.72, 5.85, 29.27], [-4.72, 8.21, 27.84], [0.01, 1.14, 26.19], [-4.72, 8.22, 24.55], [0.14, 1.16, 23.14], [-4.94, 8.53, 21.18], [0.53, 2.96, 18.92], [-2.36, 8.21, 29.27], [-2.36, 10.57, 27.84], [2.37, 3.5, 26.19], [-2.36, 10.58, 24.55], [2.5, 3.63, 22.96], [-2.27, 10.49, 21.07], [2.72, 4.77, 19.65], [0.0, 10.57, 29.27], [0.0, 12.94, 27.84], [4.73, 5.86, 26.19], [0.01, 12.94, 24.55], [4.76, 5.92, 22.66], [0.14, 12.75, 21.44], [-1.18, 12.91, 19.13]], "largest_force_eV_per_A": 0.065}, "notes_on_the_results": {"warnings": ["The joined cell has rearranged, moving an atom of C in Nb₃Al₂C by 1.5 Å and an atom of Nb in Nb by 2.0 Å, and another search could end elsewhere.", "The crystals have begun to react or mix, and the values include that. These atoms have lost at least half of their shortest bonds to their own crystal, and are bonded to the other: 2 Nb of Nb₃Al₂C (from C to Nb) and 1 C of Nb₃Al₂C (from Nb to Nb).", "Alone, the slab of Nb₃Al₂C has rearranged, moving an atom of C by 1.2 Å. Its bare levels are that slab's, and the work is measured against it."]}, "run_times": ["structure search with the learned potential PET-MAD and D3 (147 atoms): 375 s on 16 vCPUs (AMD EPYC).", "r²SCAN+rVV10 relaxation of a slab in our DFT code, 7 runs (63 to 147 atoms): 55 to 679 s each on 16 vCPUs (Intel Xeon).", "r²SCAN+rVV10 single point of a slab in our DFT code, 7 runs (63 to 147 atoms): 64 to 498 s each on 16 vCPUs (Intel Xeon)."]}